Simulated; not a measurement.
{"fragment": "HCN", "formula": "CHN", "face": "Ru(0001)", "about": "Part of a network of reactions for the thermal atomic layer deposition of Ru on itself. The slab was cut from the crystal at rev-vdW-DF2's lattice (a = 2.711, c = 4.276 Å), and is 6.4 Å thick, with its lowest 50% of atoms held. In rev-vdW-DF2's tests of this slab with Cl, CO and an adatom, a finer k-mesh than the energies' moved an energy of adsorption by up to 0.01 eV (0.5%), a wider cell (where the site was the same) by 0.01 eV (0.6%), and more held layers by 0.07 eV (3.3%), where the percentages are of those energies' mean size.", "method": "Plane-wave PAW DFT. rev-vdW-DF2 made the structures and vibrations, from starts that learned potentials proposed, and r²SCAN+rVV10, optB88-vdW and RPBE are single points on those structures. optB88-vdW is close kin to rev-vdW-DF2, so their agreement shows little, and RPBE has no dispersion, so it binds large fragments too weakly. A star marks what is adsorbed. Each fragment is alone in its cell on a clean face, where a film that grows is crowded and rough. Energies are electronic, with no zero-point energy unless they say so. The slab is Ru64, with its lowest 32 atoms held, in a cell of 1.02 nm² by 22.5 Å, with a dipole correction. Its k-mesh is 2×2 shifted for structures and 3×3 shifted for energies, which are extrapolated from a Gaussian smearing of 0.2 eV. Each energy had a search for lower electronic states. rev-vdW-DF2's also tested for a magnet, and the other methods have spin only where it found one. Free molecules and solids were relaxed in rev-vdW-DF2 too, in cells and meshes of their own, and each method has one cutoff for them and the slab. Atoms count as bonded within 1.22 times the sum of their covalent radii plus 0.1 Å, and hollows of different stacking aren't told apart. Wavenumbers are with the slab held still, so by the reduced mass the stretch of a bond to one of its atoms is too low, by up to about half where that atom is much the lighter.", "search": "The learned potential PET-MAD relaxed 40 starts, which were made by docking it at random sites. It then tried 16 changes to the lowest. Another learned potential relaxed 48 more starts. DFT relaxed 4 of the proposed structures.", "known_errors": ["Against 9 binding energies of H, O and small molecules on Ru, Rh and Ir, derived from measurements, the mean absolute error was 0.33 eV (29% of the mean size) in rev-vdW-DF2, 0.49 (43%) in r²SCAN+rVV10, 0.33 (29%) in optB88-vdW and 0.29 (25%) in RPBE. In rev-vdW-DF2, all of them were too strong. RPBE's error is mostly that of NH₃ and two alkanes, which it binds too weakly or not at all. In rev-vdW-DF2, 7 differences between them of over 0.2 eV (0.61 on average) were 25% off, and 100% had the right sign. So rev-vdW-DF2 missed our pass mark (0.2 eV and 25%, with differences under 50% off and 85% right in sign). Trends between faces are barely tested. No measured case had a halogen, a precursor or a large ligand, or was on Mo or a compound.", "A random 75 early fragments were searched again, about three times as hard and from another seed. In rev-vdW-DF2 that found a state over 0.1 eV lower (3% of a mean formation energy) in 6 of them, by at most 0.8 eV. The larger ones among them had had about 50 to 65 starts on PET-MAD, where later ones have 112."], "adsorption_energy_eV": {"reaction": "HCN(g) → HCN*", "rev-vdW-DF2": -2.05, "r²SCAN+rVV10": -2.3, "optB88-vdW": -1.86, "RPBE": -1.21, "range": "1.09 eV, 59% of their mean size (0.44 eV without RPBE)", "signs": "agree"}, "formation_energy_eV": {"reaction": "CH4(g) + NH3(g) → HCN* + 3 H2(g)", "rev-vdW-DF2": 1.16, "r²SCAN+rVV10": 1.28, "optB88-vdW": 1.23, "RPBE": 1.99, "range": "0.83 eV, 59% of their mean size (0.12 eV without RPBE)", "signs": "agree"}, "desorption": {"about": "Whole, by detailed balance with an ideal gas, assuming that every collision sticks with no barrier, on 15 sites a nm². It may react sooner. The adsorbate's atoms vibrate harmonically on a rigid slab, with imaginary modes and those under 50 cm⁻¹ raised to that, which understates the entropy of what is loosely bound.", "°C": [200, 300, 400], "rev-vdW-DF2_zero_point_change_on_adsorbing_eV": 0.04, "free_energy_of_adsorption_at_10_Pa_eV": {"rev-vdW-DF2": [-0.83, -0.58, -0.32], "r²SCAN+rVV10": [-1.08, -0.83, -0.58], "optB88-vdW": [-0.65, -0.39, -0.14], "RPBE": [0.01, 0.26, 0.51]}, "log10_rate_constant_per_s": {"rev-vdW-DF2": [-4.6, -0.9, 1.7], "r²SCAN+rVV10": [-7.3, -3.1, -0.2], "optB88-vdW": [-2.7, 0.7, 3.1], "RPBE": [4.3, 6.4, 8.0], "range": [11.6, 9.5, 8.2], "range_without_RPBE": [4.6, 3.8, 3.3]}}, "in_rev-vdW-DF2": {"bonded": "C to 3 Ru; N to 3 Ru", "bonds_to_the_slab_Å": {"C1–Ru(s)": [2.19, 2.2, 2.27], "N3–Ru(s)": [2.05, 2.06, 2.07]}, "own_bonds_Å": {"C1–H2": 1.1, "C1–N3": 1.36}, "bader_charge_e": -0.84, "bader_charges_e": {"C1": 0.11, "H2": 0.1, "N3": -1.05}, "work_function_eV": {"clean": 5.3, "with_it": 5.03}, "d_band_centre_of_the_bonded_atoms_when_clean_eV": -1.46, "largest_move_of_a_slab_atom_Å": 0.14, "wavenumbers_cm-1": "220 247 355 384 451 724 1002 1158 3009", "poses_and_their_eV_above_it_on_the_structures_mesh": [["C to 3 Ru; N to 3 Ru", 0.0], ["C to 3 Ru; N to 3 Ru", 0.17]], "structure_Å": "C1 0.00 0.00 1.59; H2 -0.01 -0.33 2.64; N3 0.01 1.32 1.29; Ru(s) 1.48 0.55 0.06; Ru(s) 0.01 -1.70 0.07; Ru(s) -1.46 0.55 0.06; Ru(s) 0.01 2.98 0.08"}, "run_times": ["a search for a fragment's poses with the learned potential PET-MAD (67 atoms): 75 s on 16 vCPUs (AMD EPYC).", "relaxations with a learned potential, and not DFT (67 atoms): 5 s on one shared H100.", "rev-vdW-DF2 relaxation of a slab, 5 runs (64 to 67 atoms): 29 to 63 s each on 16 vCPUs (AMD EPYC).", "rev-vdW-DF2 single point on a slab, with a search for lower electronic states, 3 runs (64 to 67 atoms): 16 to 310 s each on 16 vCPUs (AMD EPYC).", "r²SCAN+rVV10 single point on a slab, with a search for lower electronic states, 2 runs (64 to 67 atoms): 120 to 130 s each on 16 vCPUs (AMD EPYC).", "optB88-vdW single point on a slab, with a search for lower electronic states, 2 runs (64 to 67 atoms): 32 to 50 s each on 16 vCPUs (AMD EPYC).", "RPBE single point on a slab, with a search for lower electronic states, 2 runs (64 to 67 atoms): 24 to 28 s each on 16 vCPUs (AMD EPYC).", "rev-vdW-DF2 force constants of an adsorbate by finite differences in the DFT code (67 atoms): 210 s on 16 vCPUs (AMD EPYC)."]}